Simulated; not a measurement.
{"formula": "Bi2O2S", "space_group": "P-3m1", "property": "electric field gradients and quadrupole couplings", "method": {"name": "r²SCAN", "program": "dft", "known_error": "In our tests on 74 crystals, 83 quadrupole couplings of various elements lay typically 10% from the measured ones, and within 25% four times in five, though small ones can be far off."}, "notes": ["The gradients are for atoms at rest. Vzz is the tensor's principal value of largest size. A coupling is the size of eQVzz/h, for the isotope's tabulated quadrupole moment Q (Stone, IAEA, INDC(NDS)-0833, 2021, and for Bi arXiv:2503.19488). The gradients are calculated with harder PAW data than usual, which can change the gradients at elements other than Bi by about a tenth.", "Spin–orbit coupling is left out, which can move the gradients at and beside Bi. In our tests it moved some heavy elements' by next to nothing, and Bi's in Bi₂Se₃ by over half.", "The remaining notes are on the crystal's structure and ground state.", "Without spin–orbit coupling, the gap in r²SCAN of a compound of Pb, Bi or Po can be far wider than the real one, as it is in PbTe and Bi₂Te₃.", "With spin–orbit coupling a gap in r²SCAN is usually too narrow, so it needn't be nearer the real one than the gap without."], "caution": "The crystal's structure or ground state is in some doubt; see the notes after the results.", "structure": {"cell": {"a": 3.964, "c": 6.794}, "sites": [["Bi", "2d", "1/3", "2/3", 0.2788], ["O", "2d", "1/3", "2/3", 0.6205], ["S", "1a", 0, 0, 0]], "relaxed_in": "r²SCAN", "starting_structure": "a calculated one from the Open Quantum Materials Database"}, "values": {"sites": {"Bi": {"Vzz_1e21_V_per_m2": -13.6, "asymmetry": 0.0, "Vzz_axis": "along c (towards a neighbouring O)", "isotope": "209Bi", "quadrupole_coupling_size_MHz": 139, "highest_NQR_line_MHz": 23.2}, "O": {"Vzz_1e21_V_per_m2": -0.89, "asymmetry": 0.0, "isotope": "17O", "quadrupole_coupling_size_MHz": 0.549, "highest_NQR_line_MHz": 0.165}, "S": {"Vzz_1e21_V_per_m2": 2.89, "asymmetry": 0.0, "isotope": "33S", "quadrupole_coupling_size_MHz": 4.85, "highest_NQR_line_MHz": 2.42}}}, "ground_state": {"method": "r²SCAN", "program": "dft", "energy_above_hull_meV_per_atom": 40, "magnetic_order": "none"}, "notes_on_the_results": {"notes": ["By Löwdin's projections, Bi's p orbital along the axis of Vzz holds 0.61 electrons, and the two across it 0.58 each on average. These counts move charge from anions to cations, so they compare only between sites with like neighbours, and to about 0.03 electron. In our tests an imbalance of under 0.2 electron followed the gradient poorly.", "The remaining notes are on the crystal's structure and ground state.", "The crystal lies 40 meV per atom above another structure of this formula, one from the Materials Project in space group Pnnm."]}, "run_times": {"this_property": ["r²SCAN single point with electric field gradients (5 atoms, 450 k-points, 800 eV cutoff): 9 s on 4 vCPUs (AMD EPYC).", "r²SCAN single point (5 atoms, 450 k-points): 6 s on 4 vCPUs (AMD EPYC).", "Together these used 60 vCPU-seconds."]}}